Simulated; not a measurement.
{"formula": "Mg13Ag2", "space_group": "P-1", "property": "electric field gradients and quadrupole couplings", "method": {"name": "r²SCAN", "program": "dft", "known_error": "In our tests on 74 crystals, 83 quadrupole couplings of various elements lay typically 10% from the measured ones, and within 25% four times in five, though small ones can be far off."}, "notes": ["The gradients are for atoms at rest. Vzz is the tensor's principal value of largest size. A coupling is the size of eQVzz/h, for the isotope's tabulated quadrupole moment Q (Stone, IAEA, INDC(NDS)-0833, 2021). A site's number counts its element's sites in the structure's order."], "caution": "Some of these results are doubtful; see the notes after them.", "values": {"sites": {"Mg1": {"Vzz_1e21_V_per_m2": 0.53, "asymmetry": 0.91, "Vzz_axis": "at 89° to its shortest bond (to Ag)", "isotope": "25Mg", "quadrupole_coupling_size_MHz": 2.54, "highest_NQR_line_MHz": 0.682}, "Mg2": {"Vzz_1e21_V_per_m2": -0.34, "asymmetry": 0.48, "Vzz_axis": "at 25° to its shortest bond (to Ag)", "isotope": "25Mg", "quadrupole_coupling_size_MHz": 1.65, "highest_NQR_line_MHz": 0.475}, "Mg3": {"Vzz_1e21_V_per_m2": -0.45, "asymmetry": 0.67, "Vzz_axis": "at 33° to its shortest bond (to Mg)", "isotope": "25Mg", "quadrupole_coupling_size_MHz": 2.18, "highest_NQR_line_MHz": 0.608}, "Mg4": {"Vzz_1e21_V_per_m2": -0.24, "asymmetry": 0.71, "Vzz_axis": "at 42° to its shortest bond (to Ag)", "isotope": "25Mg", "quadrupole_coupling_size_MHz": 1.17, "highest_NQR_line_MHz": 0.325}, "Mg5": {"Vzz_1e21_V_per_m2": -0.34, "asymmetry": 0.73, "Vzz_axis": "at 67° to its shortest bond (to Mg)", "isotope": "25Mg", "quadrupole_coupling_size_MHz": 1.63, "highest_NQR_line_MHz": 0.451}, "Mg6": {"Vzz_1e21_V_per_m2": -0.26, "asymmetry": 0.89, "Vzz_axis": "at 18° to its shortest bond (to Ag)", "isotope": "25Mg", "quadrupole_coupling_size_MHz": 1.27, "highest_NQR_line_MHz": 0.343}, "Mg7": {"Vzz_1e21_V_per_m2": 0.44, "asymmetry": 0.82, "Vzz_axis": "at 73° to its shortest bond (to Ag)", "isotope": "25Mg", "quadrupole_coupling_size_MHz": 2.13, "highest_NQR_line_MHz": 0.58}, "Ag": {"Vzz_1e21_V_per_m2": 1.1, "asymmetry": 0.43}}}, "structure": {"cell": {"a": 6.016, "b": 7.494, "c": 7.886, "alpha": 65.85, "beta": 79.15, "gamma": 83.8}, "sites": [["Mg", "1a", 0, 0, 0], ["Mg", "2i", 0.1267, 0.4768, 0.7534], ["Mg", "2i", 0.1963, 0.2134, 0.174], ["Mg", "2i", 0.2538, 0.9386, 0.5806], ["Mg", "2i", 0.3211, 0.6654, 0.9801], ["Mg", "2i", 0.3623, 0.4121, 0.3955], ["Mg", "2i", 0.4849, 0.1387, 0.7925], ["Ag", "2i", 0.0621, 0.7635, 0.3799]], "relaxed_in": "r²SCAN", "starting_structure": "a calculated one from the Alexandria database"}, "ground_state": {"method": "r²SCAN", "program": "dft", "energy_above_hull_meV_per_atom": 36, "magnetic_order": "none"}, "notes_on_the_results": {"notes": ["At Mg2, a coarser mesh of k-points changes the gradient by 7%.", "At Mg3, a coarser mesh of k-points changes the gradient by 5%.", "At Mg4, a coarser mesh of k-points changes the gradient by 9%.", "At Mg5, a coarser mesh of k-points changes the gradient by 8%.", "At Mg6, a coarser mesh of k-points changes the gradient by 9%.", "At Mg7, a coarser mesh of k-points changes the gradient by 6%.", "At Ag, a coarser mesh of k-points may change the gradient by up to a quarter, or by 0.04 × 10²¹ V/m² where it is small.", "Where the asymmetry is near 1, Vzz's sign and axis say little."]}, "run_times": {"this_property": ["r²SCAN single point with electric field gradients, 2 runs (15 atoms): 20 s (288 k-points) and 29 s (616 k-points) on 16 vCPUs (AMD EPYC)."]}}